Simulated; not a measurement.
{"formula": "TaFe", "space_group": "Pm-3m", "property": "magnetic ground state among collinear orders", "method": {"name": "r²SCAN", "program": "dft", "known_error": "On metals of V to Ni other than oxides and halides in our tests, it told rightly whether a magnet has a net moment or is an antiferromagnet in 82 of 96, made strong magnets' net moments 14% too large on average, and gave moments to 13 of 22 that have no magnetic order. Its competing phases and elements may have used any of our builds. Put on one zero, their energies agreed within 0.13 meV per atom in nine of ten, but about one magnetic run in fifty ended in another state."}, "notes": ["The moments are spins alone, and a site's is that within a sphere whose radius is about 0.4 of its atom's shortest bond.", "The values with spin–orbit coupling rest on a further run, with no atom moved and the spins started along c. All the others leave it out.", "The polarisation is averaged over about 0.1 eV.", "Moments that are too large can reverse the polarisation's sign, as they do in iron.", "r²SCAN puts the magnetic metals Cr, Fe and Co too low in energy beside many of their compounds, so one that has been made can seem unstable, most of all where that element is among its competing phases.", "In our tests r²SCAN made most magnetic metals' net moments too large, a few by over half. A weak moment can be several times too large, and even a large one may not be real."], "caution": "Some of these results are doubtful; see the notes after them.", "values": {"magnetic_order": "ferromagnetic", "kind_of_order_is_decided_in_this_method": true, "net_moment_μB_per_formula_unit": 0.98, "magnetisation_T": 0.4, "site_moments_μB": {"Ta": -0.31, "Fe": 1.59}, "spin_polarisation_at_fermi_level_percent": 67, "with_spin_orbit": {"sizes_of_spin_moments_μB": {"Ta": 0.3, "Fe": 1.6}, "net_spin_moment_μB_per_formula_unit": 1.0}, "without_it_on_the_same_k_points": {"sizes_of_spin_moments_μB": {"Ta": 0.31, "Fe": 1.59}, "net_spin_moment_μB_per_formula_unit": 0.99}, "list_of_orders": [{"order": "parallel spins", "energy_meV_per_magnetic_atom": 0}, {"order": "spins opposed in 1/6 of the Fe–Fe pairs at 3.06 Å", "energy_meV_per_magnetic_atom": 29}, {"order": "spins opposed in 1/3 of the Fe–Fe pairs at 3.06 Å", "energy_meV_per_magnetic_atom": 29}, {"order": "spins opposed in 2/3 of the Fe–Fe pairs at 3.06 Å", "energy_meV_per_magnetic_atom": 78}, {"order": "spins opposed in all of the Fe–Fe pairs at 3.06 Å", "energy_meV_per_magnetic_atom": 143}]}, "structure": {"cell": {"a": 3.062}, "sites": [["Ta", "1a", 0, 0, 0], ["Fe", "1b", 0.5, 0.5, 0.5]], "relaxed_in": "r²SCAN", "starting_structure": "a calculated one from the Open Quantum Materials Database"}, "ground_state": {"method": "r²SCAN", "program": "dft", "energy_above_hull_meV_per_atom": 43}, "notes_on_the_results": {"notes": ["By their coarse meshes of k-points, the list's energies can be several meV off.", "Another structure of this formula, one from the Materials Project in space group R-3m, lies 42 meV per atom below the crystal.", "The opposed moments on Ta are too small to count in the order's name, and over 0.5 μB they would make it ferrimagnetic.", "This is the lowest state found from 12 collinear starts. The list's distances and energies, per Fe, are from rougher runs with fewer k-points, on the structure relaxed from parallel spins. With the two compared states relaxed and with the full k-points, the best other state of short period (spins opposed in 1/3 of the pairs at 3.06 Å) lies 24 meV per Fe higher. An order that turns over less often, as with two layers up and two down, or unevenly, as with one spin in four, lies closer to parallel spins, at +21 meV per Fe with the full k-points, but isn't counted as the best other state. The list leaves out further states, from +112 up."]}}